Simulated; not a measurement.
{"formula": "Mg8CuZn2", "space_group": "C2/m", "property": "orbital make-up of the electronic states", "method": {"name": "r²SCAN, with Löwdin's projections of the states", "program": "our DFT code", "known_error": "In our tests on 61 crystals, our DFT code and VASP agreed within 0.05 eV on a centre and 1 point on a share nine times in ten, but another choice of orbitals often changes a share by 10 to 60% of itself, and typically moves a centre by 0.1 eV, or by 0.3 for an early metal's d and 0.7 for a metal's p."}, "notes": ["Our DFT code projects the states on free atoms' orbitals, made orthogonal by Löwdin's method, and our own script averages over energy, so counts and shares are approximate.", "A shell's centre is the mean energy of the middle 80% of its filled states, over all its element's atoms, and its marks are the means around their 10% and 90% points. Its count includes its share of the bonds, so a formally empty shell has one too.", "In our tests against measurement (in arXiv:1505.05245 and arXiv:2007.11150), r²SCAN put the d states of Zn and Cd 1.6 to 3.2 eV too high.", "Energies are from the Fermi level, and states are counted down to −12 eV, or −17 for Zn 3d. A shell may have gaps between its marks, so its centre is a mean and needn't be a level. Weight in a distant band can pull a mark far out, and the centre too.", "Densities of states are of both spins, and are converged to about 5%, except beside narrow peaks and in dips. Those at the Fermi level are averaged over about 0.1 eV, so beside a steep edge they take in its tail."], "caution": "Some of these results are doubtful; see the notes after them.", "values": {"filled_shells": {"Cu 3d": {"electrons_per_atom": 9.9, "centre_eV": -3.28, "lower_mark_eV": -3.6, "upper_mark_eV": -2.9}, "Zn 3d": {"electrons_per_atom": 10.0, "centre_eV": -7.6, "lower_mark_eV": -7.7, "upper_mark_eV": -7.5}}, "states_at_the_fermi_level_per_eV_per_atom": 0.29, "mean_states_per_eV_per_atom_in_ranges_from_the_fermi_level": {"−1.5 to 0 eV": 0.34, "−0.3 to 0 eV": 0.31, "0 to 0.3 eV": 0.33, "0 to 1.5 eV": 0.34}, "shares_at_the_fermi_level_percent": {"Cu 3d": 1, "the rest": 99}, "states_at_the_fermi_level_per_eV_per_atom_of_its_element": {"Cu 3d": 0.036, "Zn 3d": 0.003}}, "structure": {"cell": {"a": 15.39, "b": 4.598, "c": 6.538, "beta": 112.67}, "sites": [["Mg", "4i", 0.1008, 0, 0.4359], ["Mg", "4i", 0.162, 0, 0.9337], ["Mg", "4i", 0.3106, 0, 0.7351], ["Mg", "4i", 0.4797, 0, 0.22], ["Cu", "2a", 0, 0, 0], ["Zn", "4i", 0.3194, 0, 0.3212]], "relaxed_in": "r²SCAN", "starting_structure": "a calculated one from the Alexandria database"}, "ground_state": {"method": "r²SCAN", "program": "our DFT code", "energy_above_hull_meV_per_atom": 53, "magnetic_order": "none"}, "notes_on_the_results": {"notes": ["Within 1.5 eV of the Fermi level the density of states, per eV and atom and averaged over about 0.1 eV, is highest (0.40) at −1.25 eV. Within 1.5 eV of the Fermi level it is lowest (0.29) at the Fermi level.", "The rest of the states lies in shells that aren't named, such as most elements' outer s, or in no orbital, as between the atoms. At the Fermi level it is so large that the named shells are a poor description. Most metals' empty p shells aren't projected on, so their neighbours' counts and shares take in part of that weight."]}, "run_times": {"this_property": ["Our DFT code, r²SCAN single point with density of states (11 atoms, 384 k-points, 2,475-point k-mesh for the density of states): 49 s on 16 vCPUs (AMD EPYC)."]}}